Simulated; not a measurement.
{"formula": "K2LiUSe4", "space_group": "P2/m", "property": "effective masses", "method": {"name": "r²SCAN+rVV10 without spin–orbit coupling or phonons, as the bare bands' conductivity masses, averaged over each edge's carriers at 300 K", "program": "The DFT code and BoltzTraP2 26.3.1"}, "notes": ["A carrier's mass is the harmonic mean over directions.", "The distance to the next band is the least at one k-point, among the states within 0.1 eV of the edge.", "The moments are held in their order, which a real crystal may have lost at 300 K. Another order, even of nearly the same energy, can halve or double a heavy mass.", "Values are capped at 50 mₑ. A heavier mass is only rough, and the interpolation's noise can make it far too light.", "In reality an actinide's 5f bands are much changed by spin–orbit coupling and by correlation, which are left out, so the figures for any edge that is made of them are only a rough guide.", "The remaining notes are on the crystal's structure and ground state.", "A partly filled 5f shell has several states in r²SCAN, and a calculation can end in one that is up to 0.1 eV per atom above the lowest, with another gap and another ranking of the magnetic orders.", "The ground state's moments on uranium are the spins alone, without the orbital moments that spin–orbit coupling brings. The real moments on uranium, and their order, may be quite different, or they may vanish.", "r²SCAN puts the filled 5f levels of uranium too high and the empty ones too low, so the real gap may be much wider than r²SCAN's.", "With spin–orbit coupling a gap in r²SCAN+rVV10 is usually too narrow, so it needn't be nearer the real one than the gap without.", "r²SCAN+rVV10 can choose the wrong magnetic order, or give one to a crystal that really has none."], "caution": "Some of these results are doubtful; see the notes after them.", "structure": {"cell": {"a": 6.97, "b": 4.239, "c": 7.824, "beta": 107.5}, "sites": [["K", "1a", 0, 0, 0], ["K", "1e", 0.5, 0.5, 0], ["Li", "1f", 0, 0.5, 0.5], ["U", "1g", 0.5, 0, 0.5], ["Se", "2m", 0.2519, 0, 0.701], ["Se", "2n", 0.2702, 0.5, 0.3]], "relaxed_in": "r²SCAN+rVV10", "starting_structure": "a calculated one from the Alexandria database"}, "values": {"electron_mass_mₑ": 8.2, "electron_masses_by_direction_mₑ": {"along b": 3.5, "at 8° from a": 16, "at 8° from the normal to the ab plane": "over 50"}, "electron_density_of_states_mass_mₑ": 7.8, "effective_density_of_conduction_states_at_300_K_per_cm3": 5.5e+20, "distance_to_the_next_conduction_band_of_its_spin_eV": 0.0, "hole_mass_mₑ": 3.6, "hole_masses_by_direction_mₑ": {"at 3° from a": 2.4, "at 3° from the normal to the ab plane": 4.5, "along b": 5.1}, "hole_density_of_states_mass_mₑ": 5.8, "effective_density_of_valence_states_at_300_K_per_cm3": 3.5e+20, "distance_to_the_next_valence_band_of_its_spin_eV": 0.0}, "ground_state": {"method": "r²SCAN+rVV10", "program": "dft", "energy_above_hull_meV_per_atom": 25, "magnetic_order": "antiferromagnetic"}, "notes_on_the_results": {"notes": ["Electrons: 3.46 mₑ along b, 16.1 at 8° from a and 80 at 8° from the normal to the ab plane, with a harmonic mean of 8.25. Their density-of-states mass, with all bands and valleys, is 7.84 mₑ. At the edge's own wavevector, the next band of its spin lies 0.34 eV higher. Among the states within 0.1 eV of the edge, that vertical distance falls to zero.", "The gap of these bands, 0.98 eV, is well under HSE06's, 1.83, so their edges may be other states than the real ones, or have other shapes.", "The magnetic cell is twice as large as the crystal's primitive cell. That folds the bands, so the next band can be the same one, brought from another wavevector."], "on_the_method": {"known_error": "We have no test on magnets or on bands as narrow as its electrons' and holes', whose masses depend strongly on the functional, and whose real carriers often hop as small polarons."}}, "run_times": {"this_property": ["r²SCAN+rVV10 single point with band energies, 7 runs (16 atoms, 90 k-points, spin-polarised): from 18 s (bands at 1 k-point) to 1.7 min (bands at 320 k-points) on 16 vCPUs, summing to 6.7 min.", "BoltzTraP2, band interpolation and Boltzmann transport (16 atoms, 16 bands, 636 irreducible k-points): 19 s on 4 vCPUs (Intel Xeon).", "Together these used 1.8 vCPU-hours."]}}